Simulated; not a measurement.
{"formula": "Sr2RhTaO6", "space_group": "I4/m", "property": "point defect", "of": {"defect": "V on Rh's site"}, "method": {"name": "HSE06 supercell at one k-point, with the atoms held where r²SCAN left them after a search in PBEsol, and corrected for its size", "program": "VASP 6.6.1, with our DFT code for the band gap and the permittivities, and pydefect 0.10.1 for the correction", "known_error": "Twelve levels of V to Ni in five semiconductors, none an oxide or halide, lay 0.2 eV too near the valence band on average and up to 0.75."}, "notes": ["Charges from +2 to −2 were calculated, in a supercell of 60 atoms whose images lie 9.7 Å apart. There, at one mean-value k-point, away from Γ, VASP relaxed 24 defect structures with PBEsol, and then, with r²SCAN, the best at each charge that the defect held. A relaxation stops, often at its first step in the second functional, once it is predicted to gain under 4 meV more in the first or 8 meV in the second, and that gain is counted. One that runs out of steps may have up to 50 meV left. The size correction (after Kumagai and Oba) uses a static permittivity of 18 to 21 by axis.", "Where V has a partly filled d or f shell, its levels are less sure, since its structures and spins come from semilocal functionals, and a hybrid too can misplace such a shell.", "Only the nearest neighbours are listed, so longer bonds may be left out.", "In such a compound of Rh and Ta, HSE06's gap may be too wide as well as too narrow, and the levels' depths err with it.", "The remaining notes are on the crystal's structure and ground state.", "In our tests on compounds of Rh, Ir, Pd, Pt or Au with oxygen or a halogen, the gap in r²SCAN was typically 30 to 50% narrower than HSE06's, which may itself be too wide."], "caution": "Some of these results are doubtful; see the notes after them.", "structure": {"cell": {"a": 5.593, "c": 8.001}, "sites": [["Sr", "4d", 0, 0.5, 0.25], ["Rh", "2a", 0, 0, 0], ["Ta", "2b", 0, 0, 0.5], ["O", "4e", 0, 0, 0.2534], ["O", "8h", 0.2157, 0.2913, 0]], "relaxed_in": "r²SCAN", "starting_structure": "a calculated one, made by putting other elements into a structure from the Materials Project or the Crystallography Open Database and relaxing it with the learned potential PET-OMat"}, "values": {"host_band_gap_eV": 3.02, "stable_charges": [2, 1, 0, -1], "transition_levels": [{"charges": "+2/+1", "above_valence_band_eV": 0.39, "below_conduction_band_eV": 2.63}, {"charges": "+1/0", "above_valence_band_eV": 1.32, "below_conduction_band_eV": 1.69}, {"charges": "0/-1", "above_valence_band_eV": 2.86, "below_conduction_band_eV": 0.16}]}, "ground_state": {"method": "r²SCAN", "program": "our DFT code", "energy_above_hull_meV_per_atom": 0, "magnetic_order": "none"}, "notes_on_the_results": {"notes": ["VASP then ran HSE06 on five of the defect's structures and on the perfect cell, with the atoms held. Those are the states that were stable in r²SCAN or might become so, with any other spin that lay lowest in PBEsol but that neither of the two could hold, and the hybrid hasn't tested any other charge. The valence-band top is the perfect cell's highest level, moved by r²SCAN's step from its k-point to the true top, and the gap of 3.0 eV is HSE06's by our DFT code. These values leave out spin–orbit coupling, which narrows the ground state's gap by 0.04 eV.", "As the Fermi level rises through the gap, the defect's charge goes from +2 to +1, then 0, then −1. (+2/+1) lies 0.39 eV above the valence-band top and 2.63 eV below the conduction-band bottom. (+1/0) lies 1.32 eV above the valence-band top and 1.69 eV below the conduction-band bottom. (0/−1) lies 2.86 eV above the valence-band top and 0.16 eV below the conduction-band bottom.", "Counting from the valence-band top, the study from r²SCAN's energies, in the same gap, has (+2/+1) at 1.17 eV; (+1/0) at 1.73 eV; (0/−1) at 2.61 eV.", "At a charge of +2, it has 6 O at 1.89 to 1.92 Å, where Rh had 6 O at 2.03 Å. At a charge of +1, with one unpaired electron and 89% of the atoms' spin on one V, it has 6 O at 1.89 to 1.99 Å, where Rh had 6 O at 2.03 Å. At a charge of 0, with two unpaired electrons and 95% of the atoms' spin on one V, it has 6 O at 1.99 to 2.03 Å, where Rh had 6 O at 2.03 Å. At a charge of −1, with three unpaired electrons and 87% of the atoms' spin on one V, it has 6 O at 2.04 Å, where Rh had 6 O at 2.03 Å.", "At a charge of −1, HSE06 leaves a force of 1.1 eV/Å, net of any in the perfect cell, on an atom, so that state might gain up to some tenths of an eV by relaxing.", "Another form of this crystal is 1 meV per atom lower, so this one may be unstable to a distortion that this supercell can't hold."]}, "run_times": {"this_property": ["Our DFT code, HSE06 single point with band energies (10 atoms, 4×4×4 k-mesh, bands at 3 k-points): 24 s on 16 vCPUs (AMD EPYC).", "Our DFT code, r²SCAN single point with band energies (10 atoms, 6×6×6 k-mesh, bands at 4 k-points): 12 s on 4 vCPUs (AMD EPYC).", "Our DFT code, r²SCAN DFPT Γ-point phonons, permittivity and Born charges with their ground state (10 atoms, 5×5×5 k-mesh, further k-points of its own for the field's response): 26 s on 16 vCPUs (AMD EPYC).", "pydefect, finite-size charge corrections, 26 runs: 1 to 4 s each on 4 vCPUs, summing to 56 s.", "Its runs, timed or not, include those on the perfect crystal, and the semilocal search for the defect's structures."]}}